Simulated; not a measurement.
{"formula": "BaIrO3", "space_group": "C2/m", "property": "a calculation that gave no result", "of": {"calculation": "the electrons' response", "settings": {"functional": "hse06"}}, "method": {"name": "the electrons' response in HSE06, for the crystal as relaxed in r²SCAN", "program": "dft"}, "notes": ["The remaining notes are on the crystal's structure and ground state.", "A real form can lie above another if it is made at high pressure or temperature. DFT can also misrank two forms, as r²SCAN puts rutile above anatase, and hcp Co above bcc.", "Without a U, r²SCAN can turn an insulating oxide or halide with moments into a metal.", "r²SCAN can give a metal moments that are too large, or that the real one lacks, and can choose the wrong order."], "caution": "The crystal's structure or ground state is in some doubt; see the notes after the results.", "structure": {"cell": {"a": 10.083, "b": 5.759, "c": 14.894, "beta": 103.37}, "sites": [["Ba", "4i", 0.1339, 0, 0.426], ["Ba", "4i", 0.2708, 0, 0.7488], ["Ba", "4i", 0.3525, 0, 0.0765], ["Ir", "2a", 0, 0, 0], ["Ir", "2d", 0, 0.5, 0.5], ["Ir", "4i", 0.0366, 0, 0.174], ["Ir", "4i", 0.4222, 0, 0.3257], ["O", "4i", 0.1425, 0, 0.9239], ["O", "4i", 0.2146, 0, 0.27], ["O", "4i", 0.3855, 0, 0.596], ["O", "8j", 0.0471, 0.251, 0.7616], ["O", "8j", 0.1023, 0.232, 0.0935], ["O", "8j", 0.1137, 0.2601, 0.5836]], "relaxed_in": "r²SCAN", "starting_structure": "a measured one from the Crystallography Open Database"}, "ground_state": {"method": "r²SCAN", "program": "dft", "energy_above_hull_meV_per_atom": 11, "magnetic_order": "antiferromagnetic", "kind_of_order_is_decided_in_this_method": false}, "notes_on_the_results": {"notes": ["It was stopped before it finished.", "The remaining notes are on the crystal's structure and ground state.", "The crystal lies 11 meV per atom above another structure of this formula, one from our own calculations in space group Pnma.", "The magnetic order is undecided, since the lowest states are too close to rank with confidence."]}, "run_times": {"this_calculation": ["HSE06 single point (30 atoms, 24 k-points, spin-polarised): 9.7 min on 16 vCPUs (AMD EPYC).", "HSE06 DFPT permittivity and Born charges with their ground state, unfinished (30 atoms, 24 k-points, spin-polarised): 11 h on 16 vCPUs (AMD EPYC).", "Together these used 181 vCPU-hours."]}}